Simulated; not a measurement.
{"formula": "BaYNiTe3", "space_group": "C2/m", "property": "orbital make-up of the electronic states", "method": {"name": "r²SCAN+rVV10, with Löwdin's projections of the states", "program": "our DFT code", "known_error": "In our tests on 61 crystals, our DFT code and VASP agreed within 0.05 eV on a centre and 1 point on a share nine times in ten, but another choice of orbitals often changes a share by 10 to 60% of itself, and typically moves a centre by 0.1 eV, or by 0.3 for an early metal's d and 0.7 for a metal's p."}, "notes": ["Our DFT code projects the states on free atoms' orbitals, made orthogonal by Löwdin's method, and our own script averages over energy, so counts and shares are approximate.", "A shell's centre is the mean energy of the middle 80% of its filled states, over all its element's atoms, and its marks are the means around their 10% and 90% points. Its count includes its share of the bonds, so a formally empty shell has one too.", "Energies are from the Fermi level, and states are counted down to −12 eV, or −17 for Ba 5p, Y 4d, Te 5s and Te 5p. A shell may have gaps between its marks, so its centre is a mean and needn't be a level. Weight in a distant band can pull a mark far out, and the centre too.", "Densities of states are of both spins, and are converged to about 5%, except beside narrow peaks and in dips. Those at the Fermi level are averaged over about 0.1 eV, so beside a steep edge they take in its tail.", "The rest of the states lies in shells that aren't named, such as most elements' outer s, or in no orbital, as between the atoms. Most metals' empty p shells aren't projected on, so their neighbours' counts and shares take in part of that weight.", "The empty d shell of Ba is projected on for the shares, and not for the counts.", "The d shells of Ba and Y are wide enough to take in part of the neighbours' states, so their weight in the filled states and at the Fermi level can be too high.", "These states are calculated without spin–orbit coupling, which would split Ba 5p and Te 5p.", "The remaining notes are on the crystal's structure and ground state.", "r²SCAN+rVV10 can give a metal moments that are too large, or that the real one lacks, and can choose the wrong order."], "structure": {"cell": {"a": 14.753, "b": 4.386, "c": 11.304, "beta": 91.44}, "sites": [["Ba", "4i", 0.2526, 0, 0.2543], ["Y", "2a", 0, 0, 0], ["Y", "2c", 0, 0, 0.5], ["Ni", "4i", 0.4699, 0, 0.7597], ["Te", "4i", 0.0676, 0, 0.7514], ["Te", "4i", 0.3616, 0, 0.9367], ["Te", "4i", 0.3648, 0, 0.5661]], "relaxed_in": "r²SCAN+rVV10", "starting_structure": "a calculated one from the Alexandria database"}, "values": {"filled_shells": {"Ba 5p": {"electrons_per_atom": 6.0, "centre_eV": -13.96, "lower_mark_eV": -14.2, "upper_mark_eV": -13.3}, "Y 4d": {"electrons_per_atom": 2.0, "centre_eV": null, "lower_mark_eV": null, "upper_mark_eV": -1.0}, "Ni 3d": {"electrons_per_atom": 8.9, "centre_eV": -1.76, "lower_mark_eV": -3.4, "upper_mark_eV": -0.5}, "Te 5s": {"electrons_per_atom": 1.8, "centre_eV": -11.32, "lower_mark_eV": -12.1, "upper_mark_eV": -10.1}, "Te 5p": {"electrons_per_atom": 4.9, "centre_eV": -3.0, "lower_mark_eV": -4.5, "upper_mark_eV": -1.3}}, "states_at_the_fermi_level_per_eV_per_atom": 0.26, "mean_states_per_eV_per_atom_in_ranges_from_the_fermi_level": {"−1.5 to 0 eV": 0.74, "−0.3 to 0 eV": 0.33, "0 to 0.3 eV": 0.37, "0 to 1.5 eV": 0.17}, "shares_at_the_fermi_level_percent": {"Ni 3d": 65, "Te 5p": 20, "Y 4d": 8, "Ba 5d": 3, "Te 5s": 1, "the rest": 4}, "states_at_the_fermi_level_per_eV_per_atom_of_its_element": {"Ba 5d": 0.041, "Y 4d": 0.13, "Ni 3d": 1.02, "Te 5s": 0.003, "Te 5p": 0.11}}, "ground_state": {"method": "r²SCAN+rVV10", "program": "our DFT code", "energy_above_hull_meV_per_atom": 79, "magnetic_order": "antiferromagnetic"}, "notes_on_the_results": {"notes": ["Part of Y 4d lies far down, among the s bands, which pull its lower mark down to −9.7 eV, and can pull its centre too, which comes out at −3.38 eV, so neither is given as a value.", "Within 1.5 eV of the Fermi level the density of states, per eV and atom and averaged over about 0.1 eV, is highest (1.46) at −1.20 eV. It stays above half of that from −1.88 to −0.98 eV, which reaches beyond those 1.5 eV. Within 1.5 eV of the Fermi level it is lowest (0.015) at +0.60 eV.", "The remaining notes are on the crystal's structure and ground state.", "The crystal's relaxation began in space group Cmcm with 12 atoms in the primitive cell, and didn't keep that symmetry."]}, "run_times": {"this_property": ["Our DFT code, r²SCAN+rVV10 single point with density of states, 2 runs (24 atoms, 243 k-points, 768-point k-mesh for the density of states, spin-polarised): 5.3 to 9.8 min each on 16 vCPUs (AMD EPYC).", "Of these, the runs added for the analysis of the shells (methods run: r²SCAN+rVV10) used 84 vCPU-minutes.", "Of these, the runs added for the analysis of the Fermi level (methods run: r²SCAN+rVV10) used 2.6 vCPU-hours.", "A calculation may also rest on runs that weren't added for it."]}}